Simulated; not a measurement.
{"formula": "TlBiW2O8", "space_group": "C2/c", "property": "electric field gradients and quadrupole couplings", "method": {"name": "r²SCAN", "program": "dft", "known_error": "In our tests on 74 crystals, 83 quadrupole couplings of various elements lay typically 10% from the measured ones, and within 25% four times in five, though small ones can be far off."}, "notes": ["The gradients are for atoms at rest. Vzz is the tensor's principal value of largest size. A coupling is the size of eQVzz/h, for the isotope's tabulated quadrupole moment Q (Stone, IAEA, INDC(NDS)-0833, 2021, and for Bi arXiv:2503.19488). A site's number counts its element's sites in the structure's order. The gradients are calculated with harder PAW data than usual, which can change the gradients at elements other than Bi by about a tenth.", "Spin–orbit coupling is left out, which can move the gradients at and beside Tl, Bi and W. In our tests it moved some heavy elements' by next to nothing, and Bi's in Bi₂Se₃ by over half.", "The remaining notes are on the crystal's structure and ground state.", "With spin–orbit coupling a gap in r²SCAN is usually too narrow, so it needn't be nearer the real one than the gap without."], "caution": "Some of these results are doubtful; see the notes after them.", "values": {"sites": {"Tl": {"Vzz_1e21_V_per_m2": 2.19, "asymmetry": 0.55}, "Bi": {"Vzz_1e21_V_per_m2": 13.5, "asymmetry": 0.04, "Vzz_axis": "at 46° to its shortest bond (to O)", "isotope": "209Bi", "quadrupole_coupling_size_MHz": 138, "highest_NQR_line_MHz": 23.0}, "W": {"Vzz_1e21_V_per_m2": 29.0, "asymmetry": 0.76}, "O1": {"Vzz_1e21_V_per_m2": -3.11, "asymmetry": 0.41, "isotope": "17O", "quadrupole_coupling_size_MHz": 1.93, "highest_NQR_line_MHz": 0.56}, "O2": {"Vzz_1e21_V_per_m2": 2.91, "asymmetry": 0.66, "isotope": "17O", "quadrupole_coupling_size_MHz": 1.8, "highest_NQR_line_MHz": 0.504}, "O3": {"Vzz_1e21_V_per_m2": 2.29, "asymmetry": 0.22, "isotope": "17O", "quadrupole_coupling_size_MHz": 1.42, "highest_NQR_line_MHz": 0.42}, "O4": {"Vzz_1e21_V_per_m2": 3.99, "asymmetry": 0.89, "isotope": "17O", "quadrupole_coupling_size_MHz": 2.47, "highest_NQR_line_MHz": 0.666}}}, "structure": {"cell": {"a": 10.852, "b": 10.708, "c": 7.619, "beta": 130.9}, "sites": [["Tl", "4e", 0, 0.2087, 0.25], ["Bi", "4e", 0, 0.7779, 0.25], ["W", "8f", 0.194, 0.4993, 0.7315], ["O", "8f", 0.0218, 0.3948, 0.9737], ["O", "8f", 0.1317, 0.0803, 0.6904], ["O", "8f", 0.1889, 0.4323, 0.4404], ["O", "8f", 0.2256, 0.1545, 0.1348]], "relaxed_in": "r²SCAN", "starting_structure": "a calculated one from the Materials Project"}, "ground_state": {"method": "r²SCAN", "program": "dft", "energy_above_hull_meV_per_atom": 0, "magnetic_order": "none"}, "notes_on_the_results": {"notes": ["By Löwdin's projections, Bi's p orbital along the axis of Vzz holds 0.46 electrons, and the two across it 0.49 each on average. These counts move charge from anions to cations, so they compare only between sites with like neighbours, and to about 0.03 electron. In our tests an imbalance of under 0.2 electron followed the gradient poorly.", "Where the asymmetry is near 1, Vzz's sign and axis say little.", "The remaining notes are on the crystal's structure and ground state.", "Without spin–orbit coupling, a wide gap in r²SCAN of an oxide of Bi is typically within about 10% of the measured edge of absorption."]}, "run_times": {"this_property": ["r²SCAN single point with electric field gradients (24 atoms, 5×5×5 k-mesh, 800 eV cutoff): 32 s on 16 vCPUs (Intel Xeon).", "r²SCAN single point (24 atoms, 5×5×5 k-mesh): 29 s on 16 vCPUs (Intel Xeon).", "Together these used 16 vCPU-minutes."]}}